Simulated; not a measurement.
{"material": "amorphous Al₂SiO₅", "defect": "interstitial C", "method": "These results are calculated by density functional theory, in the hybrid HSE06 unless a key names another functional. The film is modelled by 6 periodic cells, with no surface, which were chosen from 8 for a low energy, a wide gap and few dangling bonds. First the learned potential PET-MAD-S 1.6 quenched them from the melt at about 70 K/ps, with springs to keep hot anions from pairing. r²SCAN then aged each by keeping whichever of over 100 local disturbances lowered it, and r²SCAN+rVV10 relaxed it to zero stress. Plain r²SCAN then relaxed its atoms once more. Each site is a random hollow of a cell. The film only relaxes about the defect, and isn't melted or annealed with it, so an impurity that was there during growth may be bonded otherwise. The search can move the defect by a bond or more, and to another place at each charge. Our plane-wave PAW DFT code relaxed each charge at fixed volume and spin, first in r²SCAN (500 eV) from distorted starts and from the neighbouring charges' structures, and then in HSE06 (450 eV) from the best of those, at the k-point (¼, ¼, ¼), with Γ too for the band edges. Spin–orbit coupling and zero-point motion are left out. Charged cells have Kumagai and Oba's correction, and vertical levels that of Gake et al., both in our own code, with the film's dielectric constants from perturbation theory in r²SCAN, at Γ in one to three of its cells.", "known_error": "In our tests, mostly on vacancies, H and main-group guests in oxides and nitrides, a site's thermodynamic level in HSE06 moved by 0.05 eV in VASP at the same structures (root mean square), by 0.2 in a cell four times as large, and by 0.2 with 60% more starts, which moved a mean of six sites by 0.1. Most hardly moved, and a few by 1 eV or more. Those starts moved HSE06's vertical levels by 0.4 eV, and formation energies in both HSE06 and r²SCAN by 0.2, apart from two sites in Si₃N₄. Where we compared them, HSE06's gaps of such cells lay from about 1.5 eV under measured ones (SiO₂ and AlN) to about 1 over (Nb₂O₅), so whether a level near an edge is in a real film's gap isn't settled.", "check_against_measurements": "In HSE06, eleven vertical levels in amorphous oxides were 0.9 eV from measured absorption, photoemission and detrapping energies (root mean square), which misses our bar of 0.6, though an absorption also has the attraction that these leave out. The error in a change was 1.2 eV, against 2.1 for predicting none. HSE06's thermodynamic levels in two silicate glasses failed against redox potentials in melts: under 80% of pairs were in order, and changes were worse than predicting none. A melt compensates each charge and these cells don't, and the errors follow the defect's charge, by about 1 eV for each unit.", "warnings": ["Some of these results are doubtful; see the notes after them."], "definitions": "A level is the Fermi level at which two relaxed charges are equal in energy, whatever barrier lies between them. A vertical level keeps the atoms of its first charge, and has no attraction between electron and hole. Each method's edges are its own highest filled and lowest empty levels of the same cell with nothing added. They can be tail states, and they and the film's own traps can lie on the miscoordinated atoms that a fast quench leaves. U is the level at which a charge gains an electron less that at which it loses one. It is given only at sites where every carrier is on or beside the defect, and the spin on the C changes in both steps with no bond between anions made or broken, so its mean needn't be the difference of the mean levels. A carrier counts as spread if under about half of it lies in a sphere of 15 atoms' volume. So small a cell can't hold a shallow, hydrogen-like state. A state with no unpaired electron is spin-restricted. Each method has its own state of each charge, which is the lowest that it found, except that one with a spread carrier has to be 0.7 eV lower to count, and one with a carrier trapped elsewhere 0.5 eV. Charges that weren't tried can be lower, as the film itself can trap further carriers. A bond is any contact within 0.45 Å of the covalent radii's sum that no third atom bridges at over 80°. Formation energies have the Fermi level at the method's own valence edge, and exchange atoms with graphite. They leave out what the glass itself gained, where undoing the defect shows a gain. If the C held all the change, its formal valence would be the charge. An atom's spin or share is that in its Voronoi cell.", "charges_tried": ["+2", "+1", "0", "−1", "−2"], "charges_left_out_as_too_large_for_the_cell": ["+4", "+3", "−3", "−4"], "site": "3 of 6", "place_angstrom": [9.52, 4.24, 4.17], "the_host_cells_atoms_by_number_of_bonds_in_r2scan": {"Al": {"4": 16, "5": 12}, "O": {"2": 29, "3": 41}, "Si": {"4": 13, "5": 1}}, "structure_before_relaxing_made_from_the_r2scan_host": {"lattice_angstrom": [[10.836, -0.052, -0.068], [-0.042, 11.033, 0.379], [-0.039, 0.373, 11.604]], "positions_angstrom": {"Al1": [4.49, 10.91, 2.69], "Al2": [7.6, 1.71, 7.31], "Al3": [3.92, 1.87, 10.89], "Al4": [9.33, 0.58, 4.63], "Al5": [1.07, 10.72, 7.01], "Al6": [8.08, 1.33, 10.91], "Al7": [3.64, 9.95, 5.71], "Al8": [3.08, 2.95, 3.03], "Al9": [7.51, 7.66, 7.08], "Al10": [2.18, 7.51, 7.16], "Al11": [1.83, 11.22, 3.83], "Al12": [6.96, 8.62, 1.97], "Al13": [2.19, 4.21, 10.55], "Al14": [5.76, 9.87, 7.3], "Al15": [10.49, 7.97, 8.12], "Al16": [3.35, 7.99, 3.95], "Al17": [9.15, 9.67, 6.65], "Al18": [6.52, 4.99, 7.15], "Al19": [3.69, 4.76, 7.68], "Al20": [0.63, 6.58, 3.05], "Al21": [6.01, 3.89, 3.07], "Al22": [1.27, 1.67, 9.15], "Al23": [0.73, 4.82, 7.98], "Al24": [4.48, 9.98, 11.96], "Al25": [3.67, 1.08, 7.48], "Al26": [9.79, 9.84, 0.86], "Al27": [8.98, 8.54, 3.68], "Al28": [6.01, 0.95, 4.86], "O29": [10.24, 7.44, 3.68], "O30": [5.06, 4.54, 6.18], "O31": [5.78, 8.12, 7.89], "O32": [2.93, 9.26, 12.14], "O33": [4.68, 3.32, 11.36], "O34": [6.28, 11.39, 8.22], "O35": [3.66, 9.77, 3.82], "O36": [6.63, 1.58, 10.04], "O37": [5.32, 7.27, 10.34], "O38": [10.09, 2.98, 1.81], "O39": [1.07, 9.0, 7.48], "O40": [0.77, 4.08, 6.37], "O41": [5.44, 10.29, 5.57], "O42": [0.46, 4.22, 11.29], "O43": [1.55, 10.29, 2.42], "O44": [3.02, 5.22, 11.67], "O45": [6.98, 7.52, 0.69], "O46": [7.69, 6.14, 8.09], "O47": [8.68, 1.22, 3.03], "O48": [7.25, 7.9, 3.64], "O49": [4.18, 0.28, 0.52], "O50": [7.74, 1.16, 5.55], "O51": [2.31, 2.41, 10.42], "O52": [10.23, 0.45, 0.96], "O53": [0.27, 0.42, 9.72], "O54": [9.72, 9.72, 8.47], "O55": [9.01, 9.88, 4.8], "O56": [10.26, 11.16, 6.45], "O57": [3.3, 7.43, 8.5], "O58": [2.97, 8.24, 5.68], "O59": [4.37, 3.88, 2.26], "O60": [5.69, 5.25, 0.71], "O61": [5.45, 10.11, 10.52], "O62": [1.9, 0.93, 7.68], "O63": [3.3, 1.22, 3.03], "O64": [0.28, 3.15, 8.94], "O65": [5.45, 9.47, 1.87], "O66": [0.24, 5.54, 1.71], "O67": [1.48, 5.52, 4.14], "O68": [8.82, 10.72, 10.93], "O69": [1.76, 3.27, 1.99], "O70": [2.75, 5.69, 6.45], "O71": [9.67, 4.9, 9.25], "O72": [4.7, 1.49, 6.03], "O73": [7.65, 5.92, 10.69], "O74": [6.75, 6.55, 5.87], "O75": [0.23, 9.13, 12.43], "O76": [4.26, 1.16, 9.24], "O77": [7.45, 0.59, 0.84], "O78": [3.0, 3.52, 4.79], "O79": [11.04, 1.0, 3.51], "O80": [6.07, 0.63, 3.05], "O81": [3.57, 3.02, 7.27], "O82": [3.94, 10.32, 7.51], "O83": [6.73, 5.32, 3.59], "O84": [9.31, 7.89, 6.76], "O85": [5.51, 2.81, 4.39], "O86": [8.62, 9.25, 2.06], "O87": [2.08, 10.88, 5.56], "O88": [7.45, 9.45, 6.97], "O89": [6.99, 2.94, 2.04], "O90": [8.87, 1.14, 8.38], "O91": [9.55, 7.43, 9.52], "O92": [2.03, 7.73, 2.71], "O93": [0.68, 6.58, 7.8], "O94": [9.08, 2.73, 10.78], "O95": [2.31, 4.74, 8.9], "O96": [7.19, 3.38, 7.35], "O97": [5.13, 5.57, 8.38], "O98": [4.78, 7.05, 3.93], "Si99": [5.76, 0.45, 9.37], "Si100": [4.46, 3.11, 5.73], "Si101": [4.83, 7.16, 8.81], "Si102": [6.31, 6.68, 4.28], "Si103": [10.15, 1.42, 2.19], "Si104": [8.62, 6.16, 9.44], "Si105": [10.14, 3.61, 10.1], "Si106": [9.62, 10.96, 9.47], "Si107": [6.41, 6.71, 11.4], "Si108": [1.71, 8.96, 1.54], "Si109": [1.9, 4.72, 5.42], "Si110": [0.46, 4.01, 1.42], "Si111": [4.44, 4.26, 0.63], "Si112": [7.24, 1.39, 2.17], "C113": [9.52, 4.24, 4.17]}}, "gap_in_hse06_ev": 5.9, "gap_in_r2scan_ev": 4.75, "levels": [{"charges": "+2/+1", "above_valence_edge_in_hse06_ev": 3.75, "below_conduction_edge_in_hse06_ev": 2.16, "above_valence_edge_in_r2scan_ev": 2.67}, {"charges": "+1/0", "above_valence_edge_in_hse06_ev": 3.08, "below_conduction_edge_in_hse06_ev": 2.82, "above_valence_edge_in_r2scan_ev": 2.32}, {"charges": "0/−1", "above_valence_edge_in_hse06_ev": 3.78, "below_conduction_edge_in_hse06_ev": 2.13, "above_valence_edge_in_r2scan_ev": 2.77}, {"charges": "−1/−2", "above_valence_edge_in_hse06_ev": 4.42, "below_conduction_edge_in_hse06_ev": 1.48, "above_valence_edge_in_r2scan_ev": 3.61}, {"charges": "+2/0", "above_valence_edge_in_hse06_ev": 3.42, "below_conduction_edge_in_hse06_ev": 2.49, "above_valence_edge_in_r2scan_ev": 2.5}], "vertical_levels": [{"from_charge": "+2", "to_charge": "+1", "above_valence_edge_in_hse06_ev": 5.57, "below_conduction_edge_in_hse06_ev": 0.33}, {"from_charge": "+1", "to_charge": "+2", "above_valence_edge_in_hse06_ev": 0.81, "below_conduction_edge_in_hse06_ev": 5.09}, {"from_charge": "+1", "to_charge": "0", "above_valence_edge_in_hse06_ev": 6.06, "below_conduction_edge_in_hse06_ev": -0.16, "notes_on_hse06": ["Here it lies within the conduction band."]}, {"from_charge": "0", "to_charge": "+1", "above_valence_edge_in_hse06_ev": 1.35, "below_conduction_edge_in_hse06_ev": 4.55}, {"from_charge": "0", "to_charge": "−1", "above_valence_edge_in_hse06_ev": 6.29, "below_conduction_edge_in_hse06_ev": -0.39, "notes_on_hse06": ["Here it lies within the conduction band."]}, {"from_charge": "−1", "to_charge": "0", "above_valence_edge_in_hse06_ev": 2.18, "below_conduction_edge_in_hse06_ev": 3.72}, {"from_charge": "−1", "to_charge": "−2", "above_valence_edge_in_hse06_ev": 6.71, "below_conduction_edge_in_hse06_ev": -0.81, "notes_on_hse06": ["Here it lies within the conduction band."]}, {"from_charge": "−2", "to_charge": "−1", "above_valence_edge_in_hse06_ev": 1.82, "below_conduction_edge_in_hse06_ev": 4.08}], "u_by_charge_in_hse06_ev": {"+1": -0.66, "0": 0.69, "−1": 0.65}, "states_in_hse06": [{"charge": "+2", "unpaired_electrons": 0, "carriers": "on or beside the defect", "lowest_of_the_charges_tried_at_fermi_levels": "below 3.42 eV", "formation_energy_in_r2scan_ev": -0.66, "correction_included_in_hse06_ev": 1.16, "bonds_of_the_added_C": "O at 1.11, Al at 2.22 Å", "unpaired_electrons_tried_in_either_method": [0, 2], "starts": {"HSE06": 1, "r²SCAN": 29}, "largest_force_ev_per_angstrom": 0.021, "relaxed_positions_of_atoms_that_moved_over_0.15_angstrom": {"Al2": [7.36, 1.19, 7.18], "Al3": [3.8, 1.73, 10.93], "Al4": [9.46, 0.51, 4.49], "Al5": [1.06, 10.96, 7.03], "Al8": [2.97, 2.76, 2.89], "Al10": [2.14, 7.99, 7.46], "Al11": [1.87, 11.05, 3.78], "Al13": [2.39, 4.12, 10.74], "Al15": [10.43, 8.17, 8.23], "Al16": [3.19, 7.82, 4.08], "Al18": [6.46, 5.43, 7.2], "Al19": [3.5, 4.6, 7.74], "Al20": [0.84, 6.54, 3.14], "Al22": [1.24, 1.79, 9.01], "Al23": [0.86, 5.1, 8.08], "Al24": [4.47, 9.92, 12.1], "Al25": [3.84, 1.07, 7.6], "Al27": [9.1, 8.42, 3.59], "O29": [10.3, 7.25, 3.7], "O30": [4.28, 4.65, 5.73], "O33": [4.26, 3.38, 11.27], "O34": [6.42, 10.88, 8.46], "O35": [3.47, 9.68, 3.86], "O37": [5.38, 7.03, 10.29], "O39": [1.0, 9.31, 7.71], "O40": [-1.37, 4.54, 5.66], "O41": [5.3, 10.39, 5.52], "O44": [2.99, 5.38, 11.83], "O45": [6.82, 7.43, 0.77], "O46": [7.69, 6.25, 8.19], "O50": [7.82, 1.01, 5.44], "O53": [0.2, 0.48, 9.28], "O54": [9.41, 9.78, 8.37], "O55": [9.2, 9.78, 4.69], "O57": [3.31, 7.66, 8.68], "O58": [2.93, 8.25, 5.89], "O60": [5.75, 5.05, 0.71], "O61": [5.57, 9.98, 10.77], "O62": [2.04, 1.18, 7.57], "O63": [3.35, 1.08, 3.07], "O64": [0.31, 3.32, 8.8], "O65": [5.43, 9.42, 2.01], "O66": [0.59, 5.26, 2.03], "O67": [2.23, 6.1, 4.35], "O68": [8.84, 10.83, 10.81], "O69": [1.89, 2.91, 1.55], "O70": [2.03, 4.82, 6.67], "O71": [9.76, 5.08, 9.27], "O72": [5.6, 1.51, 6.57], "O76": [4.31, 0.95, 9.35], "O78": [2.36, 3.45, 4.35], "O81": [4.01, 2.94, 7.38], "O83": [6.55, 5.26, 3.75], "O85": [5.47, 2.7, 4.55], "O88": [7.38, 9.43, 6.64], "O89": [7.01, 2.94, 2.19], "O90": [8.73, 1.27, 8.21], "O91": [9.53, 7.58, 9.61], "O93": [0.8, 6.85, 7.94], "O94": [9.13, 2.8, 10.62], "O95": [2.39, 4.78, 9.09], "O96": [6.55, 3.79, 6.79], "O97": [4.92, 5.67, 8.1], "O98": [4.81, 7.21, 4.05], "Si99": [5.83, 0.25, 9.54], "Si100": [5.19, 3.16, 6.14], "Si104": [8.67, 6.28, 9.54], "Si105": [10.23, 3.73, 10.03], "Si106": [9.48, 11.08, 9.29], "Si109": [2.7, 4.77, 5.16], "Si110": [0.6, 3.85, 1.36], "C113": [10.15, 4.7, 6.45]}}, {"charge": "+1", "unpaired_electrons": 1, "carriers": "on or beside the defect", "formation_energy_in_r2scan_ev": 2.01, "correction_included_in_hse06_ev": 0.37, "bonds_of_the_added_C": "O at 1.20, Al at 2.10 Å", "atoms_with_most_spin": [{"atom": "C113", "spin": 0.68}, {"atom": "O40", "spin": 0.17, "from_the_added_atom_angstrom": 1.2, "bonds": "C at 1.20, Al at 1.99 Å"}], "other_minima": [{"uncorrected_energy_over_this_in_hse06_ev": 0.14, "unpaired_electrons": 1}], "unpaired_electrons_tried_in_either_method": [1], "starts": {"HSE06": 2, "r²SCAN": 28}, "largest_force_ev_per_angstrom": 0.021, "relaxed_positions_of_atoms_that_moved_over_0.15_angstrom": {"Al2": [7.46, 1.59, 7.18], "Al3": [3.74, 1.77, 10.92], "Al5": [1.06, 10.9, 7.03], "Al8": [2.98, 2.78, 2.9], "Al10": [2.14, 7.85, 7.36], "Al11": [1.87, 11.05, 3.79], "Al13": [2.31, 4.13, 10.74], "Al15": [10.46, 8.13, 8.22], "Al16": [3.24, 7.82, 4.06], "Al18": [6.97, 5.08, 7.16], "Al19": [3.56, 4.77, 7.84], "Al20": [0.88, 6.56, 3.14], "Al22": [1.2, 1.8, 9.03], "Al23": [0.81, 5.02, 7.93], "Al27": [9.1, 8.43, 3.61], "O29": [10.37, 7.33, 3.7], "O30": [4.34, 4.61, 5.57], "O33": [4.21, 3.42, 11.26], "O35": [3.5, 9.69, 3.85], "O37": [5.3, 7.01, 10.17], "O39": [1.07, 9.24, 7.71], "O40": [-2.03, 4.61, 6.65], "O43": [1.59, 10.33, 2.26], "O44": [2.92, 5.39, 11.84], "O45": [6.54, 7.58, 0.71], "O46": [7.7, 6.32, 8.28], "O51": [2.16, 2.31, 10.4], "O53": [0.22, 0.46, 9.37], "O54": [9.49, 9.77, 8.4], "O55": [9.11, 9.79, 4.73], "O57": [3.42, 6.98, 8.22], "O62": [1.96, 1.18, 7.56], "O64": [0.23, 3.29, 8.86], "O66": [0.55, 5.27, 2.07], "O67": [2.28, 6.09, 4.3], "O69": [1.88, 2.93, 1.58], "O70": [2.13, 4.88, 6.65], "O71": [9.57, 5.01, 9.45], "O73": [7.71, 6.12, 10.89], "O74": [6.87, 6.46, 5.91], "O78": [2.34, 3.44, 4.35], "O79": [11.03, 0.85, 3.45], "O81": [4.04, 3.09, 7.49], "O85": [5.75, 2.83, 4.53], "O86": [8.66, 9.09, 1.95], "O88": [7.4, 9.45, 6.81], "O90": [8.77, 1.27, 8.25], "O91": [9.63, 7.57, 9.67], "O93": [0.78, 6.81, 7.91], "O95": [2.3, 4.72, 9.09], "O96": [6.57, 3.3, 6.92], "O97": [5.3, 5.44, 8.01], "O98": [4.87, 7.2, 4.13], "Si100": [5.03, 3.13, 6.07], "Si101": [4.97, 6.97, 8.61], "Si104": [8.67, 6.33, 9.64], "Si106": [9.51, 11.07, 9.33], "Si109": [2.72, 4.76, 5.13], "Si110": [0.58, 3.85, 1.4], "Si111": [4.3, 4.3, 0.71], "C113": [10.01, 4.58, 6.62]}}, {"charge": "0", "unpaired_electrons": 0, "carriers": "on or beside the defect", "lowest_of_the_charges_tried_at_fermi_levels": "above 3.42 eV and below 3.78 eV", "formation_energy_in_r2scan_ev": 4.33, "bonds_of_the_added_C": "O at 1.27, Al at 2.04, Al at 2.04 Å", "other_minima": [{"uncorrected_energy_over_this_in_hse06_ev": 0.39, "unpaired_electrons": 0}], "unpaired_electrons_tried_in_either_method": [0, 2], "starts": {"HSE06": 2, "r²SCAN": 34}, "largest_force_ev_per_angstrom": 0.021, "relaxed_positions_of_atoms_that_moved_over_0.15_angstrom": {"Al2": [7.44, 1.9, 7.84], "Al4": [9.72, 0.54, 4.48], "Al11": [1.95, 11.12, 3.76], "Al28": [5.88, 0.98, 4.79], "O36": [6.73, 1.58, 9.81], "O47": [8.76, 1.08, 2.89], "O50": [8.74, 1.71, 5.43], "O56": [10.42, 11.03, 6.39], "O60": [5.75, 5.15, 0.61], "O77": [7.38, 0.68, 0.73], "O79": [11.13, 0.95, 3.37], "O89": [7.08, 2.93, 2.16], "O90": [8.89, 1.18, 8.53], "O96": [7.17, 3.6, 7.79], "C113": [7.55, 1.52, 5.83]}}, {"charge": "−1", "unpaired_electrons": 1, "carriers": "on or beside the defect", "lowest_of_the_charges_tried_at_fermi_levels": "above 3.78 eV and below 4.42 eV", "formation_energy_in_r2scan_ev": 7.11, "correction_included_in_hse06_ev": 0.05, "bonds_of_the_added_C": "O at 1.34, Al at 1.93, Al at 1.97 Å", "atoms_with_most_spin": [{"atom": "C113", "spin": 0.66}, {"atom": "O40", "spin": 0.14, "from_the_added_atom_angstrom": 1.3, "bonds": "C at 1.34, Al at 1.71 Å"}], "unpaired_electrons_tried_in_either_method": [1, 3], "starts": {"HSE06": 1, "r²SCAN": 33}, "largest_force_ev_per_angstrom": 0.017, "relaxed_positions_of_atoms_that_moved_over_0.15_angstrom": {"Al2": [8.3, 2.2, 6.87], "Al4": [9.44, 0.56, 4.53], "Al5": [1.04, 11.01, 7.04], "Al8": [3.01, 2.81, 2.9], "Al10": [2.16, 8.09, 7.45], "Al13": [2.01, 4.08, 10.62], "Al15": [10.4, 8.18, 8.16], "Al16": [3.27, 7.86, 4.09], "Al17": [9.02, 9.72, 6.57], "Al18": [7.67, 4.99, 6.73], "Al19": [3.47, 4.64, 7.94], "Al20": [0.91, 6.59, 3.2], "Al23": [0.82, 5.21, 7.71], "Al27": [9.13, 8.48, 3.63], "O29": [10.37, 7.34, 3.72], "O30": [4.44, 4.6, 5.52], "O34": [6.26, 10.96, 8.35], "O35": [3.49, 9.72, 3.84], "O36": [6.48, 1.48, 10.05], "O39": [0.96, 9.37, 7.69], "O40": [-0.3, 4.29, 6.78], "O41": [5.32, 10.35, 5.49], "O42": [0.35, 4.28, 11.4], "O44": [3.02, 5.06, 11.63], "O48": [7.39, 7.87, 3.6], "O50": [7.86, 1.12, 5.45], "O53": [0.26, 0.25, 9.36], "O54": [9.33, 9.78, 8.39], "O55": [9.2, 9.84, 4.73], "O57": [3.3, 7.75, 8.68], "O58": [2.91, 8.31, 5.84], "O61": [5.53, 9.98, 10.73], "O62": [2.0, 1.21, 7.62], "O64": [0.18, 2.93, 9.27], "O66": [0.62, 5.33, 2.09], "O67": [2.37, 6.13, 4.28], "O68": [8.83, 10.87, 10.86], "O69": [1.8, 2.91, 1.67], "O70": [2.28, 5.04, 6.62], "O72": [4.94, 1.52, 6.16], "O74": [6.99, 6.44, 5.79], "O76": [4.22, 0.91, 9.3], "O78": [2.4, 3.5, 4.35], "O81": [4.08, 3.08, 7.51], "O83": [6.63, 5.35, 3.48], "O85": [5.8, 2.81, 4.51], "O88": [7.32, 9.36, 6.58], "O90": [8.75, 1.31, 8.33], "O93": [0.8, 6.94, 7.8], "O94": [8.86, 2.88, 10.87], "O95": [2.04, 4.73, 9.0], "O96": [6.66, 3.5, 6.83], "O97": [4.79, 5.64, 8.28], "O98": [4.91, 7.25, 4.15], "Si99": [5.75, 0.22, 9.41], "Si100": [5.17, 3.18, 6.12], "Si106": [9.49, 11.07, 9.33], "Si109": [2.86, 4.82, 5.12], "Si110": [0.55, 3.89, 1.48], "C113": [9.25, 3.9, 6.59]}}, {"charge": "−2", "unpaired_electrons": 0, "carriers": "on or beside the defect", "lowest_of_the_charges_tried_at_fermi_levels": "above 4.42 eV", "formation_energy_in_r2scan_ev": 10.72, "correction_included_in_hse06_ev": 0.7, "bonds_of_the_added_C": "O at 1.47, Si at 1.80, Al at 1.96, Al at 2.06 Å", "unpaired_electrons_tried_in_either_method": [0, 2], "starts": {"HSE06": 1, "r²SCAN": 36}, "largest_force_ev_per_angstrom": 0.052, "relaxed_positions_of_atoms_that_moved_over_0.15_angstrom": {"Al8": [3.02, 2.87, 2.9], "Al23": [1.25, 5.15, 7.62], "O32": [2.93, 9.24, 12.32], "O38": [9.99, 3.08, 1.66], "O40": [0.76, 3.97, 6.49], "O43": [1.47, 10.18, 2.65], "O57": [3.34, 7.65, 8.63], "O64": [0.28, 3.03, 9.05], "O67": [1.29, 5.31, 4.23], "O69": [1.75, 3.27, 1.81], "O70": [2.65, 5.86, 6.72], "O71": [9.46, 4.79, 9.28], "O78": [2.94, 3.33, 4.68], "O79": [11.25, 2.76, 4.18], "O92": [2.01, 7.64, 2.84], "O93": [0.7, 6.72, 7.98], "Si108": [1.68, 8.91, 1.7], "Si109": [1.28, 3.92, 4.99], "C113": [11.11, 1.39, 3.67]}}], "notes_on_the_results": {"warnings": ["HSE06 often shares a hole between two O in silica, as at five of our six sites of Al there, where spin resonance finds it on one."]}}